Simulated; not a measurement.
{"formula": "CaGe2O5", "space_group": "Pbam", "property": "point defect", "of": {"defect": "interstitial Ge"}, "method": {"name": "DD-RSH-CAM supercell at one k-point, with the atoms held where r²SCAN left them after a search in PBEsol, and corrected for its size", "program": "VASP 6.6.1, with our DFT code for the band gap and the permittivities, and pydefect 0.10.1 for the correction", "known_error": "This sort of defect wasn't checked systematically, but donors' levels deeper than 0.1 eV were 0.4 eV from measured ones on average, and anion vacancies' 0.2 eV."}, "notes": ["Charges from +4 to 0 were calculated, in a supercell of 128 atoms whose images lie 11.4 Å apart. There, at one mean-value k-point, away from Γ, VASP relaxed 19 defect structures with PBEsol, and then, with r²SCAN, the best at each charge that the defect held. A relaxation stops, often at its first step in the second functional, once it is predicted to gain under 4 meV more in the first or 8 meV in the second, and that gain is counted. One that runs out of steps may have up to 50 meV left. The size correction (after Kumagai and Oba) uses a static permittivity of 9.2 to 10.8 by axis.", "Only its likeliest places were calculated, so a lower one may have been missed. Only the nearest neighbours are listed, so longer bonds may be left out.", "In our tests on nine oxides of Zn, Cd or main-group metals, DD-RSH-CAM's gap was always wider than the measured one, by 0.7 eV on average. So this gap may be too wide, and levels may lie nearer one edge or both than is given.", "The remaining notes are on the crystal's structure and ground state.", "The measured crystal that matches it was made under high pressure, and may be only metastable at normal pressure.", "The gap in r²SCAN is typically 20 to 30% too narrow, by our tests."], "caution": "Some of these results are doubtful; see the notes after them.", "structure": {"cell": {"a": 7.314, "b": 8.294, "c": 5.722}, "sites": [["Ca", "4g", 0.1352, 0.3337, 0], ["Ge", "4e", 0, 0, 0.2466], ["Ge", "4h", 0.1086, 0.6458, 0.5], ["O", "4f", 0, 0.5, 0.2918], ["O", "4g", 0.1573, 0.0552, 0], ["O", "4h", 0.1567, 0.0719, 0.5], ["O", "8i", 0.1057, 0.7926, 0.2602]], "relaxed_in": "r²SCAN", "starting_structure": "a measured one from the Crystallography Open Database"}, "values": {"host_band_gap_eV": 6.44, "stable_charges": [4, 2, 0], "further_charges_may_be_stable": true, "transition_levels": [{"charges": "+4/+2", "above_valence_band_eV": 3.99, "below_conduction_band_eV": 2.45}, {"charges": "+2/0", "above_valence_band_eV": 4.42, "below_conduction_band_eV": 2.01}]}, "ground_state": {"method": "r²SCAN", "program": "our DFT code", "energy_above_hull_meV_per_atom": 0, "magnetic_order": "none"}, "notes_on_the_results": {"notes": ["VASP then ran DD-RSH-CAM on five of the defect's structures and on the perfect cell, with the atoms held. Those are the states that were stable in r²SCAN or might become so, and the hybrid hasn't tested any other charge. The valence-band top is the perfect cell's highest level, moved by r²SCAN's step from its k-point to the true top, and the gap of 6.4 eV is DD-RSH-CAM's by our DFT code. DD-RSH-CAM's share of exact exchange falls from 100% at short range to 27% at long range, which is the inverse of the crystal's electronic permittivity, and is half way between at 0.3 Å.", "As the Fermi level rises through the gap, the defect's charge goes from +4 to +2, then 0. (+4/+2) lies 3.99 eV above the valence-band top and 2.45 eV below the conduction-band bottom. It takes more than one electron at once (negative U), and there the charge +3 lies 0.94 eV higher. (+2/0) lies 4.42 eV above the valence-band top and 2.01 eV below the conduction-band bottom. It takes more than one electron at once (negative U), and there the charge +1 lies 0.44 eV higher. No negative state was found to be stable in the gap.", "Counting from the valence-band top, the study from r²SCAN's energies, in HSE06's gap of 4.9 eV, has (+4/+2) at 2.60 eV; (+2/0) at 3.57 eV. That puts (+4/+2) 2.28 eV and (+2/0) 1.31 eV below HSE06's conduction-band bottom.", "At a charge of +2, it has 3 O at 1.91 Å. At a charge of 0, it has 3 O at 1.88 to 2.14 Å and 1 Ge at 2.29 Å. At a charge of +4, it has 5 O at 1.78 to 1.85 Å.", "At a charge of +4, DD-RSH-CAM leaves a force of 1.3 eV/Å, net of any in the perfect cell, on an atom, so that state might gain up to some tenths of an eV by relaxing.", "No run was made at a negative charge, since the search stops where PBEsol shows no level of the defect's own for more electrons, so such a state isn't ruled out."]}, "run_times": {"this_property": ["Our DFT code, r²SCAN DFPT permittivity and Born charges with their ground state (32 atoms, 24 k-points, further k-points of its own for the field's response): 35 s on 16 vCPUs (AMD EPYC).", "Our DFT code, RPA@r²SCAN dielectric matrix at one q-point with its ground state (32 atoms, 2 k-points, 1,448 empty bands, 150 eV screening cutoff): 47 s on 16 vCPUs (AMD EPYC).", "Our DFT code, DD-RSH-CAM single point (32 atoms, 16 k-points): 86 s on 16 vCPUs (AMD EPYC).", "Our DFT code, DD-RSH-CAM's screened stand-in single point with band energies (32 atoms, 16 k-points, bands at 1 k-point): 89 s on 16 vCPUs (AMD EPYC).", "Our DFT code, r²SCAN single point (32 atoms, 24 k-points): 15 s on 4 vCPUs (AMD EPYC).", "Our DFT code, HSE06 single point with band energies (32 atoms, 16 k-points, bands at 1 k-point): 75 s on 16 vCPUs (AMD EPYC).", "Our DFT code, r²SCAN single point with band energies (32 atoms, 60 k-points, bands at 4 k-points): 20 s on 4 vCPUs (AMD EPYC).", "Our DFT code, r²SCAN DFPT Γ-point phonons, permittivity and Born charges with their ground state (32 atoms, 24 k-points, further k-points of its own for the field's response): 90 s on 16 vCPUs (AMD EPYC).", "pydefect, finite-size charge corrections, 23 runs: 2 to 4 s each on 4 vCPUs, summing to 64 s.", "Its runs, timed or not, include those on the perfect crystal, and the semilocal search for the defect's structures."]}}